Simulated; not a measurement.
{"formula": "Ca4PdAu", "space_group": "P4/mmm", "property": "relaxed structure and formation energy", "method": {"name": "r²SCAN", "program": "dft", "known_error": "On alloys and other crystals with few anions or none in our tests, it missed measured formation enthalpies by 0.05 eV per atom and volumes by 1.5% on average. Its competing phases and elements may have used any of our builds. Put on one zero, their energies agreed within 0.13 meV per atom in nine of ten, but about one magnetic run in fifty ended in another state."}, "notes": ["A learned potential took the relaxation's first steps, and DFT finished it. No distortion of lower symmetry was looked for, except any that an order of spins or orbitals brings, so the crystal may be unstable against one.", "The values with spin–orbit coupling rest on a further run, with no atom moved. All the others leave it out.", "The hull is built from a list of measured and predicted phases of these elements, in the same method. Most of those were relaxed by a learned potential and then loosely by DFT, which in a few left the potential's cell as it was.", "In our tests the cohesive energies of 22 transition metals missed by 0.4 eV per atom on average, and a compound carries its elements' errors in proportion.", "The states at the Fermi level are averaged over about 0.1 eV.", "The formation energy is relative to fcc Ca, fcc Pd (ferromagnetic in r²SCAN, unlike the real metal; the moments lower that metal by about 10 meV per Pd atom) and fcc Au."], "structure": {"cell": {"a": 5.021, "c": 7.122}, "sites": [["Ca", "4i", 0, 0.5, 0.2464], ["Pd", "1a", 0, 0, 0], ["Au", "1d", 0.5, 0.5, 0.5]], "relaxed_in": "r²SCAN", "before_relaxation": {"source": "a calculated one from the Alexandria database", "space_group": "P4/mmm", "cell": {"a": 5.052, "c": 7.16}, "sites": [["Ca", "4i", 0, 0.5, 0.245], ["Pd", "1a", 0, 0, 0], ["Au", "1d", 0.5, 0.5, 0.5]]}}, "values": {"formation_energy_eV_per_atom": -0.54, "energy_above_hull_meV_per_atom": 55, "cohesive_energy_eV_per_atom": 3.18, "band_gap_eV": 0.0, "states_at_fermi_level_per_eV_per_atom": 0.42, "unenhanced_sommerfeld_coefficient_mJ_per_K2_per_mol_of_atoms": 0.98, "density_g_per_cm3": 4.29, "volume_Å3_per_atom": 29.92, "magnetic_order": "none", "formation_energy_with_spin_orbit_eV_per_atom": -0.55, "band_gap_with_spin_orbit_eV": 0.0, "states_at_fermi_level_with_spin_orbit_per_eV_per_atom": 0.43, "dimensions_of_bonding": 3, "is_polar": false, "nearest_neighbours_Å": {"Ca–Pd": 3.06, "Ca–Au": 3.09}, "neighbours": {"Ca": "2 Pd at 3.06 Å, 2 Au at 3.09 Å and 6 Ca (1 at 3.51, 4 at 3.55 and 1 at 3.61 Å)", "Pd": "8 Ca at 3.06 Å [cube]", "Au": "8 Ca at 3.09 Å [cube]"}, "lowest_mixture_of_other_formulas": [{"formula": "Ca5Pd2Au", "space_group": "I4/mcm", "share_of_atoms": 0.533, "formation_energy_eV_per_atom": -0.635, "structure_is_from": "Alexandria"}, {"formula": "Ca5Au2", "space_group": "C2/c", "share_of_atoms": 0.35, "formation_energy_eV_per_atom": -0.573, "structure_is_from": "the Materials Project"}, {"formula": "Ca5Pd2", "space_group": "C2/c", "share_of_atoms": 0.117, "formation_energy_eV_per_atom": -0.484, "structure_is_from": "the Materials Project"}], "energy_above_that_mixture_meV_per_atom": 55}, "notes_on_the_results": {"notes": ["Another structure of this formula, one from Alexandria in space group C2/c, lies 37 meV per atom below the crystal. That structure has a formation energy of −0.578 eV per atom and 29.5 Å³ per atom, and is listed with 12 atoms in its primitive cell. On its own mesh of k-points, that structure's gap is zero in r²SCAN.", "No lower state came from starting with parallel spins."]}, "run_times": {"relaxation_and_ground_state": ["The learned potential PET-MAD, first guess at the structure, which DFT may not use (6 atoms): 11 s on 4 vCPUs (AMD EPYC).", "r²SCAN single point, 5 runs (6 atoms): from 11 s (245 k-points, light settings) to 21 s (245 k-points, spin-polarised, light settings) on 4 vCPUs, summing to 84 s.", "r²SCAN relaxation (6 atoms, 216 k-points, 4 steps): 15 s on 4 vCPUs (AMD EPYC).", "r²SCAN single point with band energies (6 atoms, 256 k-points, bands at 144 k-points): 16 s on 4 vCPUs (AMD EPYC).", "r²SCAN single point with density of states (6 atoms, 108 k-points, 864-point k-mesh for the density of states): 27 s on 4 vCPUs (Intel Xeon).", "r²SCAN+SOC single point with density of states (6 atoms, 108 k-points, 864-point k-mesh for the density of states): 12 s on 16 vCPUs (AMD EPYC).", "Together these used 13 vCPU-minutes."]}}